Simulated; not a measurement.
{"formula": "Na5MoO4N", "space_group": "Cmcm", "property": "Seebeck coefficient against doping and temperature", "of": {"carriers": "electrons"}, "method": {"name": "Boltzmann equation at a constant relaxation time, on r²SCAN's bands with spin–orbit coupling", "program": "The DFT code and BoltzTraP2 26.3.1", "known_error": "In our only tests with gaps over 1 eV in r²SCAN, on three oxides and TiCoSb, whose gaps reach 2.2 eV, it fell short of all 14 measured coefficients, typically by a third. Our checks add no k-points between the lines that a note describes, so a value can occasionally be off by several times what they show, above all where many bands cross near an edge, as in a supercell."}, "notes": ["Each mass is that of one parabolic band with as many electrons and the same conductivity or Seebeck coefficient.", "The values without an axis are for grains of all orientations side by side.", "While one sign of carrier conducts, the coefficient depends on how the relaxation time changes with energy, and not on its length. The second set of values has scattering in proportion to the density of states, which in doped crystals missed measurements by more, nearly always falling short, and sometimes had the wrong sign.", "The highest power factor is sought among the dopings of 10¹⁷ to 10²¹ per cm³ that give the coefficient the carriers' own sign, and leave the Fermi level within 0.5 eV of the gap.", "Doping only moves the Fermi level in the static crystal's bands, which is crude at 10²¹ per cm³. Phonon drag and polarons are left out, and whether the crystal can be so doped or so heated isn't calculated.", "The remaining notes are on the crystal's structure and ground state.", "The gap in r²SCAN is typically 20 to 30% too narrow, by our tests."], "structure": {"cell": {"a": 9.766, "b": 5.772, "c": 10.647}, "sites": [["Na", "4a", 0, 0, 0], ["Na", "8e", 0.3095, 0, 0], ["Na", "8g", 0.1883, 0.142, 0.25], ["Mo", "4c", 0, 0.7082, 0.25], ["O", "16h", 0.1376, 0.1958, 0.6274], ["N", "4c", 0, 0.4069, 0.25]], "relaxed_in": "r²SCAN", "starting_structure": "a calculated one from the Materials Project"}, "values": {"net_doping_per_cm3": [1e+18, 1e+19, 1e+20, 1e+21], "seebeck_coefficient_microvolt_per_K": {"300 K": [-658, -460, -267, -100], "600 K": [-739, -541, -343, -149], "900 K": [-770, -571, -373, -173]}, "seebeck_coefficient_with_scattering_by_density_of_states_microvolt_per_K": {"300 K": [-593, -395, -202, -35], "600 K": [-682, -484, -286, -95], "900 K": [-726, -528, -329, -131]}, "seebeck_coefficient_by_axis_microvolt_per_K": {"a": {"300 K": [-642, -444, -249, -72], "600 K": [-713, -514, -316, -118], "900 K": [-745, -546, -348, -146]}, "b": {"300 K": [-662, -464, -270, null], "600 K": [-735, -537, null, null], "900 K": [null, null, null, null]}, "c": {"300 K": [-669, -471, -278, -115], "600 K": [-753, -555, -357, -164], "900 K": [-781, -582, -384, -184]}}, "conductivity_over_relaxation_time_1e18_per_ohm_m_s": {"300 K": [0.0082, 0.082, 0.79, 5.9], "600 K": [0.0047, 0.047, 0.46, 3.8], "900 K": [0.003, 0.03, 0.29, 2.5]}, "conductivity_over_relaxation_time_by_axis_1e18_per_ohm_m_s": {"a": {"300 K": [0.0094, 0.094, 0.89, 5.8], "600 K": [0.0045, 0.045, 0.44, 3.2], "900 K": [0.0025, 0.025, 0.25, 2.0]}, "b": {"300 K": [0.0016, 0.016, 0.15, 1.2], "600 K": [0.00091, 0.0091, null, null], "900 K": [null, null, null, null]}, "c": {"300 K": [0.014, 0.14, 1.3, 11], "600 K": [0.0087, 0.086, 0.85, 7.3], "900 K": [0.0059, 0.059, 0.58, 5.1]}}, "fermi_level_above_the_conduction_band_bottom_eV": {"300 K": [-0.14, -0.08, -0.01, 0.07], "600 K": [-0.34, -0.22, -0.1, 0.03], "900 K": [-0.57, -0.4, -0.21, -0.02]}, "conductivity_mass_in_electron_masses": {"300 K": [3.4, 3.5, 3.6, 4.8], "600 K": [6.0, 6.0, 6.1, 7.5], "900 K": [9.4, 9.4, 9.6, 11]}, "seebeck_mass_in_electron_masses": {"300 K": [3.6, 3.6, 3.6, 3.6], "600 K": [3.3, 3.3, 3.3, 3.0], "900 K": [2.8, 2.8, 2.8, 2.5]}, "highest_power_factor_over_relaxation_time_1e10_W_per_m_K2_s": {"300 K": 7.3, "600 K": 9.0, "900 K": 7.8}, "doping_at_that_power_factor_per_cm3": {"300 K": 4e+20, "600 K": 6e+20, "900 K": 7e+20}, "seebeck_coefficient_at_that_power_factor_microvolt_per_K": {"300 K": -164, "600 K": -191, "900 K": -200}, "gap_of_these_bands_eV": 2.96}, "ground_state": {"method": "r²SCAN", "program": "dft", "energy_above_hull_meV_per_atom": 0, "magnetic_order": "none"}, "notes_on_the_results": {"notes": ["The bands have a gap of 2.96 eV, against a gap of 2.96 eV without spin–orbit coupling.", "Within 0.3 eV of their bottom, the conduction bands have minima at the zone-boundary point k = (1, 0, 0) (one valley). Here k is in the reciprocal axes of the conventional cell. Valleys with a barrier of under 15 meV between them count as one. Where two bands cross, the interpolation can make the crossing look like a valley.", "The sums count the calculated bands' states within 1.2 eV of the band edges, with BoltzTraP2's limit on the Fermi function's argument (fd._FD_XMAX) set to 60. For the second set, our script finds the mean squared velocity at each energy in bins of 0.005 meV, on up to eight randomly shifted k-meshes.", "BoltzTraP2 interpolated the bands from 217 k-points that symmetry leaves distinct, and misses further points near the edges by about 1 meV. The crystal's lattice planes lie up to 10.6 Å apart, so each k-point near a band edge was put on a line of 12 across the zone, at right angles to those planes. As a check, the sums were repeated with lines of half as many, and with a Fourier series that is smoother from one line to the next, each time with other random shifts. That changes the given tables of Seebeck coefficients and conductivities by 5% or less, with a coefficient's size taken as at least 86 μV/K and at most 500. Any that it changes by over 5%, or doesn't give, is null, as is an axis's coefficient wherever its conductivity is. So is any mass or power factor that rests on one, or itself changes by over 10%, or whose best doping isn't settled."]}, "run_times": {"this_property": ["r²SCAN+SOC single point with band energies, 2 runs (22 atoms, 32 k-points): 20 s (bands at 32 k-points) and 31 s (bands at 77 k-points) on 16 vCPUs (AMD EPYC).", "r²SCAN+SOC single point with band energies (22 atoms, 32 k-points, bands at 154 k-points): 52 s on 16 vCPUs (Intel Xeon).", "BoltzTraP2, band interpolation and Boltzmann transport, 3 runs (22 atoms, 18 bands): from 16 s (116 irreducible k-points) to 18 s (217 irreducible k-points) on 4 vCPUs (AMD EPYC), summing to 52 s.", "BoltzTraP2, band interpolation and search for valleys (22 atoms, 18 bands, 69 irreducible k-points): 2 s on 4 vCPUs (Intel Xeon).", "Together these used 31 vCPU-minutes."]}}